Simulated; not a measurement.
{"reaction": "GeH3(OMe) → GeH4 + HCHO", "what": "β-Hydride elimination from OMe in methoxygermane, in the gas", "ligands": {"OMe": "methoxo"}, "about": "Each species is calculated as one uncharged molecule in vacuum, in its lowest form found, whatever its form in a real solid, liquid or vapour. Molecules are chosen to fill series, and some have never been made.", "series": ["β-Hydride elimination from OMe in MH3(OMe), in the gas", "β-Hydride elimination from X in GeH3X, in the gas", "β-Hydride elimination from OMe in Ge(OMe)Z3, in the gas"], "method": {"program": "The DFT code, in Gaussian basis sets, with all electrons and scalar relativity (X2C).", "structures": "Shapes, conformers and spins were searched with the learned potential OrbMol-v2. The lowest few of each spin were then relaxed in PBE0-D3(BJ), which also gave the harmonic vibrations. That used x2c-TZVPPall on C and H, and the energies' basis on other atoms.", "energies": "Single points on those structures, each with a search for lower electronic states, in x2c-TZVPPall (quadruple zeta from K on) with added diffuse functions, and with no counterpoise correction. Open shells are unrestricted, and so is a singlet where that lowers it. Each species has the spin that is lowest in ωB97M-V, which is the main method. ωB97M(2) is a double hybrid.", "CCSD(T)": "On restricted Hartree–Fock orbitals, in x2c-TZVPPall, plus MP2's change on going to x2c-QZVPPall with added diffuse functions. Hf to Hg instead have cc-pwCVTZ-PP and cc-pwCVQZ-PP, with core potentials. The valence is correlated, with any shells just under it, and the rest is frozen. It isn't extrapolated to a complete basis.", "thermal_terms": "An ideal gas at 1 bar, of rigid rotors with PBE0-D3(BJ)'s unscaled harmonic vibrations. The entropy of modes under about 100 cm⁻¹ is damped by Grimme's formula. Only one conformer counts, so entropies and free energies of floppy molecules are rough. All the methods share these terms, and the spin–orbit shift.", "charges_and_bond_orders": "Intrinsic charges and spin populations come from the DFT code's own form of intrinsic atomic orbitals, and bond orders are Wiberg–Mayer indices in similar orbitals.", "spin_orbit_coupling": "Only degenerate radicals' first-order lowering is counted, from their PBE0 orbitals, or for a free atom from the DFT code's built-in PBE atom."}, "check_against_measurements": "This kind of step is unchecked, as the check had no such case. On 16 measured enthalpies of reductive elimination (of H2, CH4, SiH4 or a halogen, mostly from groups 13 and 14), ωB97M-V is off by a mean of 11 kJ/mol (3.7%), and passes the marks that were set beforehand.", "check_of_the_search": "Of 139 random reactions that were searched again, with 2.5 times the effort and other random starts, 0 of 263 species and 2 of 32 saddles came out over 4 kJ/mol lower. The largest fall in a barrier was 41 kJ/mol (13%). The reaction enthalpies moved by a mean of 0.1 kJ/mol (0.04%). That leaves out 1 whose repeat hadn't ended.", "doubts": ["Some of these results are doubtful; see the notes after them."], "products_less_reactants": {"enthalpy_at_298_K_kJ_per_mol": {"ωB97M-V": 102.2, "PBE0-D3(BJ)": 109.8, "r²SCAN-D4": 107.6, "ωB97M(2)": 102.5, "CCSD(T)": 100.1}, "agreement": "The 5 values agree on its sign. They span 10 kJ/mol, or 9% of ωB97M-V's.", "its_parts_kJ_per_mol": {"ωB97M-V electronic energy": 121.0, "spin–orbit shift": 0.0, "PBE0-D3(BJ) zero-point energy": -22.9, "heating to 298 K": 4.1}, "PBE0-D3(BJ)_entropy_at_298_K_J_per_mol_K": 128, "ωB97M-V_Gibbs_energy_at_1_bar_kJ_per_mol": {"298 K": 64, "500 K": 38, "700 K": 12}, "D3(BJ)_dispersion's_part_of_PBE0's_value_kJ_per_mol": 5.1}, "barrier": {"path": "One step, in the reactant's spin, in which a hydrogen moves from the ligand's β carbon to the centre, through a four-membered ring. No other mechanism was searched, and one may be faster.", "search": "It's the lowest found in 16 tries with the learned potential OrbMol-v2, refined in PBE0-D3(BJ). It was followed downhill to both sides in PBE0-D3(BJ) too.", "check_against_measurements": "This reaction counts as unchecked, as the check had too few cases like it. A check on 9 measured activation energies (of β-hydride elimination from alkyls of B, Al and Ga, and of the decay of SiH4, Si2H6 and GeH4) missed its marks, as only 5 gave a saddle in PBE0. With ωB97M-V added for such saddles, 9 of the same cases give one, and ωB97M-V is off by a mean of 10 kJ/mol (6.3%), and most on Si2H6, whose saddle lies under its products. Its changes between like molecules are 83% off, and too few are clear for a verdict.", "from_the_separate_reactants_to_the_saddle_without_tunnelling": {"enthalpy_at_298_K_kJ_per_mol": {"ωB97M-V": 279.1, "PBE0-D3(BJ)": 268.9, "r²SCAN-D4": 266.4, "ωB97M(2)": 286.4, "CCSD(T)": 287.0}, "agreement": "The 5 values agree on its sign. They span 21 kJ/mol, or 7% of ωB97M-V's.", "its_parts_kJ_per_mol": {"ωB97M-V electronic energy": 295.0, "spin–orbit shift": 0.0, "PBE0-D3(BJ) zero-point energy": -15.2, "heating to 298 K": -0.7}, "PBE0-D3(BJ)_entropy_at_298_K_J_per_mol_K": -5, "ωB97M-V_Gibbs_energy_at_1_bar_kJ_per_mol": {"298 K": 281, "500 K": 282, "700 K": 284}, "D3(BJ)_dispersion's_part_of_PBE0's_value_kJ_per_mol": -0.7}, "saddle_in_PBE0-D3(BJ)": {"imaginary_wavenumber_cm⁻¹": 804, "breaking": [{"bond": "C–H", "length_Å": 1.329, "order": 0.5}, {"bond": "Ge–O", "length_Å": 2.202, "order": 0.17}], "forming": [{"bond": "Ge–H", "length_Å": 1.722, "order": 0.34}], "moving_hydrogen's_intrinsic_charge_e": 0.0, "centre's_intrinsic_charge_e": 0.73, "atoms_Å": "Ge 0.000 0.000 0.000; H -1.501 -0.196 0.049; H 0.997 -0.523 1.013; H 0.483 -0.483 -1.415; C 0.065 2.259 0.609; O -0.405 1.505 1.556; H 1.066 2.715 0.730; H 0.397 1.600 -0.496; H -0.618 2.952 0.082"}}, "rates": {"method": "Transition-state theory for this one path, with no tunnelling or recrossing. It's capped where the step or its reverse would outrun the collisions of hard spheres 5 Å across. It's the forward rate alone, in the high-pressure limit, so a small molecule at a reactor's pressure can be far slower, and a surface far faster. The rates aren't checked against measurements, and an error of 10 kJ/mol changes one 8-fold at 300 °C. The methods share their entropies, whose error can be tenfold too, and isn't in the spread.", "200 °C": {"log10_of_the_rate_per_s": {"ωB97M-V": -18.1, "PBE0-D3(BJ)": -17.0, "r²SCAN-D4": -16.7, "ωB97M(2)": -18.9, "CCSD(T)": -19.0}, "spread_across_methods_in_powers_of_ten": 2.3, "in_ωB97M-V": {"set_by": "the saddle", "ΔH_kJ_per_mol": 279, "log10_of_the_prefactor_of_exp(−ΔH/RT)_per_s": 12.6}}, "300 °C": {"log10_of_the_rate_per_s": {"ωB97M-V": -12.7, "PBE0-D3(BJ)": -11.8, "r²SCAN-D4": -11.5, "ωB97M(2)": -13.4, "CCSD(T)": -13.4}, "spread_across_methods_in_powers_of_ten": 1.9, "in_ωB97M-V": {"set_by": "the saddle", "ΔH_kJ_per_mol": 278, "log10_of_the_prefactor_of_exp(−ΔH/RT)_per_s": 12.7}}, "400 °C": {"log10_of_the_rate_per_s": {"ωB97M-V": -8.9, "PBE0-D3(BJ)": -8.1, "r²SCAN-D4": -7.9, "ωB97M(2)": -9.4, "CCSD(T)": -9.5}, "spread_across_methods_in_powers_of_ten": 1.6, "in_ωB97M-V": {"set_by": "the saddle", "ΔH_kJ_per_mol": 278, "log10_of_the_prefactor_of_exp(−ΔH/RT)_per_s": 12.7}}}, "species": [{"species": "GeH3(OMe)", "name": "methoxygermane", "formula": "CH6GeO", "spin": "singlet", "starts_relaxed": {"by the learned potential": 16, "by DFT, until clearly higher": 1}, "in_PBE0-D3(BJ)": {"bonds_to_the_centre": [{"ligand": "H", "count": 1, "distances_Å": {"Ge–H": 1.521}, "bond_order": 0.96, "relaxed_force_constant_N_per_m": 279, "ligand's_intrinsic_charge_e": -0.08}, {"ligand": "H", "count": 2, "distances_Å": {"Ge–H": 1.533}, "bond_order": 0.93, "relaxed_force_constant_N_per_m": 264, "ligand's_intrinsic_charge_e": -0.12}, {"ligand": "OMe", "count": 1, "distances_Å": {"Ge–O": 1.776}, "bond_order": 0.79, "relaxed_force_constant_N_per_m": 381, "ligand's_intrinsic_charge_e": -0.44}], "angles_degrees": {"H–Ge–H": [110, 112], "H–Ge–O": [105, 108, 109]}, "centre's_charge_e": {"intrinsic": 0.75, "Bader": 1.68}, "dipole_moment_D": 1.16, "highest_filled_level_eV": -7.77, "orbital_gap_eV": 7.54, "zero_point_energy_kJ_per_mol": 170.7, "entropy_at_298_K_J_per_mol_K": 308, "strongest_harmonic_infrared_bands_[cm⁻¹,km/mol]": [[666, 69], [850, 149], [1127, 154], [2130, 221], [2190, 98]], "atoms_Å": "Ge 0.000 0.000 0.000; H -1.181 -0.882 0.375; H 1.209 -0.237 0.912; H 0.412 -0.166 -1.467; C 0.330 2.701 -0.035; O -0.577 1.663 0.238; H 1.226 2.644 0.596; H 0.650 2.705 -1.085; H -0.170 3.650 0.170"}}, {"species": "GeH4", "name": "germane", "formula": "H4Ge", "spin": "singlet", "starts_relaxed": {"by the learned potential": 16, "by DFT, until clearly higher": 3}, "in_PBE0-D3(BJ)": {"bonds_to_the_centre": [{"ligand": "H", "count": 4, "distances_Å": {"Ge–H": 1.525}, "bond_order": 0.98, "relaxed_force_constant_N_per_m": 272, "ligand's_intrinsic_charge_e": -0.08}], "angles_degrees": {"H–Ge–H": [109, 110]}, "centre's_charge_e": {"intrinsic": 0.33, "Bader": 1.37}, "dipole_moment_D": 0.0, "highest_filled_level_eV": -9.63, "orbital_gap_eV": 9.37, "zero_point_energy_kJ_per_mol": 77.8, "entropy_at_298_K_J_per_mol_K": 217, "strongest_harmonic_infrared_bands_[cm⁻¹,km/mol]": [[822, 287], [2170, 375]], "atoms_Å": "Ge 0.000 0.000 0.000; H 1.116 -0.824 -0.632; H 0.448 1.453 0.119; H -0.317 -0.553 1.386; H -1.247 -0.076 -0.874"}}, {"species": "HCHO", "name": "formaldehyde", "formula": "CH2O", "smiles": "C=O", "spin": "singlet"}], "notes_on_the_results": {"doubts": ["In PBE0-D3(BJ), the saddle keeps 1 stray imaginary mode, of up to 58i cm⁻¹, which pushing the atoms that way didn't remove."]}, "run_times": ["search over shapes, conformers and spins, with the learned potential OrbMol-v2, 3 runs (4 to 9 atoms): 12 to 29 s each on 4 vCPUs (AMD EPYC, Intel Xeon).", "PBE0-D3(BJ) relaxations and vibrations, in the DFT code, 3 runs (4 to 9 atoms): 8 to 92 s each on 4 vCPUs (AMD EPYC).", "single points in four functionals, with PBE0's charges and bond orders, in the DFT code, 4 runs (4 to 9 atoms): 11 to 54 s each on 4 vCPUs (AMD EPYC).", "CCSD(T) in a triple-zeta basis, and MP2 in a quadruple-zeta one, in the DFT code, 2 runs (9 atoms): 22 to 23 s each on 8 vCPUs (AMD EPYC).", "CCSD(T) in a triple-zeta basis, and MP2 in a quadruple-zeta one, in the DFT code, 2 runs (4 to 5 atoms): 4 to 5 s each on 4 vCPUs (AMD EPYC).", "search for the saddle point, with the learned potential OrbMol-v2 (9 atoms): 98 s on 4 vCPUs (AMD EPYC).", "PBE0-D3(BJ) saddle search and vibrations, in the DFT code (9 atoms): 176 s on 4 vCPUs (AMD EPYC)."]}